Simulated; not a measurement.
{"formula": "Ca4MgZnIn2", "space_group": "R-3m", "property": "relaxed structure and formation energy", "method": {"name": "r²SCAN", "program": "dft", "known_error": "On alloys and other crystals with few anions or none in our tests, it missed measured formation enthalpies by 0.05 eV per atom and volumes by 1.5% on average. Its competing phases and elements may have used any of our builds. Put on one zero, their energies agreed within 0.13 meV per atom in nine of ten, but about one magnetic run in fifty ended in another state."}, "notes": ["A learned potential took the relaxation's first steps, and DFT finished it. No distortion of lower symmetry was looked for, except any that an order of spins or orbitals brings, so the crystal may be unstable against one.", "The hull is built from a list of measured and predicted phases of these elements, in the same method. Most of those were relaxed by a learned potential and then loosely by DFT, which in a few left the potential's cell as it was.", "The states at the Fermi level are averaged over about 0.1 eV.", "A label such as Ca1 counts that element's sites, in the structure's order.", "Our list of phases has no other structure of this formula, so none was compared."], "values": {"formation_energy_eV_per_atom": -0.404, "energy_above_hull_meV_per_atom": 5, "cohesive_energy_eV_per_atom": 2.44, "band_gap_eV": 0.0, "states_at_fermi_level_per_eV_per_atom": 0.43, "unenhanced_sommerfeld_coefficient_mJ_per_K2_per_mol_of_atoms": 1.02, "density_g_per_cm3": 3.59, "volume_Å3_per_atom": 27.71, "magnetic_order": "none", "dimensions_of_bonding": 3, "is_polar": false, "nearest_neighbours_Å": {"Ca–Zn": 3.16, "Ca–In": 3.22, "Ca–Mg": 3.35}, "neighbours": {"Ca1": "3 Zn at 3.27 Å, 4 In (1 at 3.32 and 3 at 3.40 Å), 1 Mg at 3.42 Å and 6 Ca (3 at 3.68 and 3 at 3.80 Å)", "Ca2": "1 Zn at 3.16 Å, 4 In (3 at 3.22 and 1 at 3.30 Å), 3 Mg at 3.35 Å and 3 Ca at 3.80 Å", "Mg": "8 Ca (6 at 3.35 and 2 at 3.42 Å)", "Zn": "8 Ca (2 at 3.16 and 6 at 3.27 Å) [cube]", "In": "8 Ca at 3.22 to 3.40 Å"}, "shortest_distances_of_other_pairs_Å": {"Mg–In": 3.74, "Zn–In": 3.89}, "lowest_mixture_of_other_formulas": [{"formula": "Ca2In", "space_group": "Pnma", "share_of_atoms": 0.438, "formation_energy_eV_per_atom": -0.468, "structure_is_from": "the Materials Project"}, {"formula": "Ca2Mg3In", "space_group": "P6_3/mmc", "share_of_atoms": 0.25, "formation_energy_eV_per_atom": -0.287, "structure_is_from": "our own calculations"}, {"formula": "CaZn2", "space_group": "Imma", "share_of_atoms": 0.188, "formation_energy_eV_per_atom": -0.318, "structure_is_from": "the Materials Project"}, {"formula": "CaIn", "space_group": "I4/mmm", "share_of_atoms": 0.125, "formation_energy_eV_per_atom": -0.586, "structure_is_from": "the Materials Project"}], "energy_above_that_mixture_meV_per_atom": 5}, "structure": {"cell": {"a": 5.394, "c": 26.389}, "sites": [["Ca", "6c", 0, 0, 0.1295], ["Ca", "6c", 0, 0, 0.3804], ["Mg", "3a", 0, 0, 0], ["Zn", "3b", 0, 0, 0.5], ["In", "6c", 0, 0, 0.2552]], "relaxed_in": "r²SCAN", "before_relaxation": {"source": "a calculated one from the Alexandria database", "space_group": "R-3m", "cell": {"a": 5.42, "c": 26.455}, "sites": [["Ca", "6c", 0, 0, 0.1291], ["Ca", "6c", 0, 0, 0.3797], ["Mg", "3a", 0, 0, 0], ["Zn", "3b", 0, 0, 0.5], ["In", "6c", 0, 0, 0.2547]]}}, "notes_on_the_results": {"notes": ["The formation energy is relative to fcc Ca, hcp Mg, hcp Zn and tetragonal In.", "No lower state came from starting with parallel or opposed spins."]}, "run_times": {"relaxation_and_ground_state": ["The learned potential PET-MAD, first guess at the structure, which DFT may not use (8 atoms): 9 s on 4 vCPUs (AMD EPYC).", "r²SCAN single point, 7 runs (8 atoms): from 8 s (200 k-points, light settings) to 20 s (196 k-points, spin-polarised, light settings) on 4 vCPUs (AMD EPYC), summing to 90 s.", "r²SCAN single point, 4 runs (16 atoms, spin-polarised, light settings): from 7 s (98 k-points) to 12 s (100 k-points) on 16 vCPUs (AMD EPYC), summing to 39 s.", "r²SCAN relaxation (8 atoms, 196 k-points, 4 steps): 8 s on 16 vCPUs (AMD EPYC).", "r²SCAN single point with band energies (8 atoms, 242 k-points, bands at 98 k-points): 11 s on 16 vCPUs (AMD EPYC).", "Together these used 22 vCPU-minutes."]}}